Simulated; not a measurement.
{"formula": "ScMoAl2", "space_group": "Immm", "property": "orbital make-up of the electronic states", "method": {"name": "r²SCAN, with Löwdin's projections of the states", "program": "our DFT code", "known_error": "In our tests on 61 crystals, our DFT code and VASP agreed within 0.05 eV on a centre and 1 point on a share nine times in ten, but another choice of orbitals often changes a share by 10 to 60% of itself, and typically moves a centre by 0.1 eV, or by 0.3 for an early metal's d and 0.7 for a metal's p."}, "notes": ["Our DFT code projects the states on free atoms' orbitals, made orthogonal by Löwdin's method, and our own script averages over energy, so counts and shares are approximate.", "A shell's centre is the mean energy of the middle 80% of its filled states, over all its element's atoms, and its marks are the means around their 10% and 90% points. Its count includes its share of the bonds, so a formally empty shell has one too.", "Energies are from the Fermi level, and states are counted down to −17 eV. A shell may have gaps between its marks, so its centre is a mean and needn't be a level. Weight in a distant band can pull a mark far out, and the centre too.", "Densities of states are of both spins, and are converged to about 5%, except beside narrow peaks and in dips. Those at the Fermi level are averaged over about 0.1 eV, so beside a steep edge they take in its tail.", "The rest of the states lies in shells that aren't named, such as most elements' outer s, or in no orbital, as between the atoms. Most metals' empty p shells aren't projected on, so their neighbours' counts and shares take in part of that weight.", "The d shell of Sc is wide enough to take in part of the neighbours' states, so its weight in the filled states and at the Fermi level can be too high."], "values": {"filled_shells": {"Sc 3d": {"electrons_per_atom": 1.9, "centre_eV": -2.27, "lower_mark_eV": -5.2, "upper_mark_eV": -0.6}, "Mo 4d": {"electrons_per_atom": 5.6, "centre_eV": -1.96, "lower_mark_eV": -4.3, "upper_mark_eV": -0.8}, "Al 3p": {"electrons_per_atom": 2.2, "centre_eV": -3.3, "lower_mark_eV": -6.8, "upper_mark_eV": -1.2}}, "states_at_the_fermi_level_per_eV_per_atom": 0.3, "mean_states_per_eV_per_atom_in_ranges_from_the_fermi_level": {"−1.5 to 0 eV": 0.6, "−0.3 to 0 eV": 0.32, "0 to 0.3 eV": 0.42, "0 to 1.5 eV": 0.66}, "shares_at_the_fermi_level_percent": {"Mo 4d": 48, "Sc 3d": 25, "Al 3p": 18, "the rest": 9}, "states_at_the_fermi_level_per_eV_per_atom_of_its_element": {"Sc 3d": 0.29, "Mo 4d": 0.57, "Al 3p": 0.11}}, "structure": {"cell": {"a": 3.834, "b": 4.245, "c": 8.182}, "sites": [["Sc", "2a", 0, 0, 0], ["Mo", "2c", 0.5, 0.5, 0], ["Al", "4j", 0.5, 0, 0.2551]], "relaxed_in": "r²SCAN", "starting_structure": "a calculated one from the Alexandria database"}, "ground_state": {"method": "r²SCAN", "program": "our DFT code", "energy_above_hull_meV_per_atom": 94, "magnetic_order": "none"}, "notes_on_the_results": {"notes": ["Within 1.5 eV of the Fermi level the density of states, per eV and atom and averaged over about 0.1 eV, is highest (1.08) at −1.30 eV. Within 1.5 eV of the Fermi level it is lowest (0.29) at −0.05 eV."]}, "run_times": {"this_property": ["Our DFT code, r²SCAN single point with density of states (4 atoms, 10×10×10 k-mesh, 19×19×19 k-mesh for the density of states): 13 s on 16 vCPUs (AMD EPYC)."]}}